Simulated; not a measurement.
{"formula": "Pd2AgZn3", "space_group": "P4/mmm", "property": "optical response and colour of a metal", "method": {"name": "r²SCAN", "program": "dft", "known_error": "In our tests on 21 metals, its reflectance near 633 nm missed the measured one by 4 percentage points in the median, but by 19 to 28 in copper, TiN and AuAl₂, and in an earlier test by 38 in VN."}, "notes": ["The spectrum is that of independent particles, without local fields or spin–orbit coupling. The free electrons' damping isn't calculated, but taken as 0.1 eV. The transitions between bands are smeared by 0.1 eV, and their lifetimes, which would smooth peaks and dips, are left out.", "A reflectance is a flat surface's at normal incidence, and the colour is that of its mirror reflection in daylight. They and ε are means over polarisations. The film is free-standing and has that mean ε, and the sunlight is AM1.5G. The sphere is far smaller than the wavelength, and a value for a range is a mean over photon energy.", "The lowest plasmon is taken as the first energy at which ε₁ rises through zero with an ε₂ under 2, or under 5 if that zero is sharp."], "values": {"unscreened_plasma_energy_of_free_electrons_eV": 7.44, "least_unscreened_plasma_energy_over_polarisations_eV": 6.99, "polarisation_of_plasmon_and_onset": "along c", "lowest_plasmon_eV": null, "interband_onset_eV": null, "reflectance_percent": {"450 nm": 47, "550 nm": 66, "633 nm": 79, "650 nm": 81}, "permittivity_at_633_nm": {"ε1": -12, "ε2": 5.5}, "interband_ε2": {"0.5 eV": 67, "0.75 eV": 36, "1 eV": 19, "1.25 eV": 9.9, "1.5 eV": 6.8, "2 eV": 4.7, "3 eV": 6.4, "5 eV": 5.7}, "plasmonic_quality_−ε1/ε2_at_633_nm": 2.2, "colour_CIELAB": {"L*": 85, "a*": 3, "b*": 18, "C*": 19}, "sunlight_absorbed_by_an_opaque_piece_percent": 23, "daylight_through_a_10_nm_film_percent": 50, "width_of_hyperbolic_range_eV": 0.0, "absorption_of_a_small_sphere_in_water_um2_per_um3": {"400 to 700 nm": 33, "700 to 1350 nm": 2.1}, "mean_interband_ε2_from_800_to_2500_nm": 24}, "structure": {"cell": {"a": 2.925, "c": 10.159}, "sites": [["Pd", "2g", 0, 0, 0.3397], ["Ag", "1a", 0, 0, 0], ["Zn", "1d", 0.5, 0.5, 0.5], ["Zn", "2h", 0.5, 0.5, 0.1804]], "relaxed_in": "r²SCAN", "starting_structure": "a calculated one from the Alexandria database"}, "ground_state": {"method": "r²SCAN", "program": "dft", "energy_above_hull_meV_per_atom": 25, "magnetic_order": "none"}, "notes_on_the_results": {"notes": ["The free electrons' plasma energy is 7.44 eV (7.0 across c and 8.3 along c). The plasmon is given for light polarised along c, where the crystal conducts best. That polarisation's ε₁ first rises through zero at 8.01 eV, but with an ε₂ of 3.0 that is too damped to count as a plasmon. With such a loss a zero counts only if its width is under a fifth of its energy, and this one's width is 7.71 eV. That polarisation has no plasmon up to 24 eV.", "Up to 8 eV, the mean ε₂ of the transitions between bands has a local peak of 7.7 at 4.1 eV. For light polarised along c, the ε₂ of the transitions between bands is already over 1 at 0.3 eV, the lowest energy that is looked at, so no onset is given.", "At 633 nm, by axis, ε is −10 + 6.5i across c and −16 + 3.4i along c. Depending on the polarisation, it reflects 74% across c and 91% along c, a contrast of 17 points.", "Between 0.5 and 5 eV, a small sphere of it in water absorbs with its most prominent peak at 2.76 eV, where its cross-section for each volume is 50 μm² per μm³ and ε is −3.5 + 4.6i for the polarisation that absorbs most. By 5 eV that cross-section has risen further, to 84. The sphere's plasmon needs ε₁ near −3.5 and a small ε₂.", "From 3.60 eV to 4.49 eV, ε₁ is negative for one polarisation and positive for another. But to count as hyperbolic it has to be larger in size than ε₂ in both, and no such range is 0.05 eV wide. Within that stretch it comes nearest at 3.96 eV, where ε is 0.75 + 6.9i across c and −1.1 + 8.7i along c."]}, "run_times": {"this_property": ["r²SCAN single point with independent-particle optics (6 atoms, 726 k-points, 363-point k-mesh for the optics, 85 bands, k·p interpolation between the k-points): 49 s on 4 vCPUs (AMD EPYC)."]}}